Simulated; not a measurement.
{"formula": "Bi12NiO20", "space_group": "C2", "property": "refractive index and optical absorption", "method": {"name": "r²SCAN+U by independent particles, moved to HSE06's gap, without excitons, local fields, phonons or spin–orbit coupling", "program": "dft"}, "notes": ["Those differ slightly, which adds to the error of any difference between the runs, and can by itself fail a check.", "HSE06 can hold up moments and open a false gap in a compound that is really a metal, as many with one d electron or a mixed valence are.", "The remaining notes are on the crystal's structure and ground state.", "The ground state's band edges weren't searched for again with spin–orbit coupling, so its gap with that may be too wide. The ground state's two gaps alone don't show whether spin–orbit coupling has inverted the bands.", "In our tests on oxides, the gap in r²SCAN with a U missed measured ones by 0.5 eV on average, and was about as often too wide as too narrow.", "r²SCAN+U can choose the wrong magnetic order, or give one to a crystal that really has none."], "caution": "Some of these results are doubtful; see the notes after them.", "values": {"refractive_index_at_589_nm": null, "onset_of_direct_absorption_at_1_per_μm_eV": null}, "structure": {"cell": {"a": 14.282, "b": 10.22, "c": 10.158, "beta": 134.62}, "sites": [["Bi", "4c", 0.0104, 0, 0.8365], ["Bi", "4c", 0.0189, 0.3633, 0.1971], ["Bi", "4c", 0.1706, 0.6741, 0.4876], ["Bi", "4c", 0.1824, 0.0138, 0.6674], ["Bi", "4c", 0.1819, 0.7061, 0.865], ["Bi", "4c", 0.1832, 0.368, 0.6988], ["Ni", "2a", 0, 0.6914, 0], ["O", "4c", 0.0114, 0.4369, 0.6442], ["O", "4c", 0.0141, 0.9421, 0.3821], ["O", "4c", 0.0966, 0.7984, 0.208], ["O", "4c", 0.1148, 0.5979, 0.0163], ["O", "4c", 0.1274, 0.1827, 0.8802], ["O", "4c", 0.1387, 0.2063, 0.3913], ["O", "4c", 0.1944, 0.8885, 0.9982], ["O", "4c", 0.1949, 0.4978, 0.3896], ["O", "4c", 0.2494, 0.3245, 0.2374], ["O", "4c", 0.2486, 0.5584, 0.7356]], "relaxed_in": "r²SCAN+U (U = 2.4 eV on Ni)", "starting_structure": "a calculated one from the Alexandria database"}, "ground_state": {"method": "r²SCAN+U", "program": "dft", "energy_above_hull_meV_per_atom": 45, "magnetic_order": "ferromagnetic"}, "notes_on_the_results": {"notes": ["The unshifted direct gap is under 0.15 eV. The dipoles grow as one over that gap, and a shift doesn't shrink them, so the absorption near the edge can be far too high. So none of the figures in these notes is given as a value.", "Optical spectrum by independent particles, in the DFT code with r²SCAN+U, without excitons, local fields, phonons or spin–orbit coupling. Every transition is moved up by 0.47 eV, which makes the least direct gap 0.57 eV, as in HSE06. That is also its band gap.", "The transition across r²SCAN+U's least direct gap, at Γ, is weak: its Kane energy 2|p|²/m is 0.02 eV, as a mean over polarisations. No transition at that point up to 3.0 eV higher has a mean Kane energy of 1 eV.", "Averaged over polarisations, absorption reaches 1 per μm (10⁴ cm⁻¹) at 0.57 eV, which is at the band gap of 0.57 eV, and 10 per μm at 0.76 eV. At 589 nm (2.10 eV) it is 1.3 per μm.", "Some polarisation reaches 1 per μm at 0.57 eV, and at 0.68 eV all of them do, a spread of 0.10 eV. The first polarisation lies nearly perpendicular to the bc plane and the last along c, 85° apart.", "Up to 8 eV, the mean ε₂ has peaks of 6.6 at 0.8 eV, 1.0 at 2.5 eV and 8.3 at 6.0 eV.", "With the ions held, the mean permittivity is 8.46 in the static limit, for a long-wave index of 2.91 and a birefringence of 0.476. At 589 nm the mean refractive index is 2.42 (2.32 at 30° from a, 2.41 at 15° from c and 2.52 along b), with a birefringence of 0.202. That photon's energy lies above the direct gap, so the index there is the real part of a complex one, and can change fast with the wavelength. The mean index rises by 0.2114 from 656 to 486 nm, for an Abbe number of 6.7, which doesn't count, since the crystal absorbs at or near those wavelengths.", "Sunlight (AM1.5G) offers 63.8 mA/cm² above the band gap of 0.57 eV, of which a film 500 nm thick on a mirror, with no reflection at its front, absorbs 60.9. With only the radiative loss of a perfect absorber with that gap, the film's efficiency would be 17.0%.", "The shift exceeds the gap that it corrects, so the strength of the absorption near the edge is uncertain. In a magnet one shift for all transitions is crude, and those within an ion's own shell, which colour many such crystals, are missing. With Bi, spin–orbit coupling could lower the edge by anything from almost nothing to about 1.2 eV, depending on which states form it. If p, d or f levels of Bi form a band edge, spin–orbit coupling mixes them, which can brighten a weak or forbidden transition, though not one that parity forbids, and can shrink the spread between polarisations.", "The remaining notes are on the crystal's structure and ground state.", "The crystal's relaxation began in space group I23 with 33 atoms in the primitive cell, and didn't keep that symmetry."], "on_the_method": {"known_error": "Our tests don't cover a spectrum that fails its checks."}}, "run_times": {"this_property": ["HSE06 single point with band energies, 2 runs (33 atoms, 16 k-points, spin-polarised): 2.4 min (bands at 4 k-points) and 2.5 min (bands at 5 k-points) on 32 vCPUs (AMD EPYC).", "PBEsol+U single point, 4 runs (33 atoms, 4 k-points, spin-polarised): 20 to 33 s each on 4 vCPUs, summing to 98 s.", "PBEsol+U search for the lowest filling of the orbitals (33 atoms, 4 k-points, spin-polarised, light settings): 37 s on 4 vCPUs (AMD EPYC).", "HSE06 single point with band energies (33 atoms, 16 k-points, bands at 4 k-points, spin-polarised): 6.7 min on 32 vCPUs (AMD EPYC).", "r²SCAN+U single point with independent-particle optics, 2 runs (33 atoms, 192 k-points, spin-polarised): 5.7 min (1 k-point for the optics, 44 empty bands) and 72 min (113 empty bands) on 16 vCPUs (AMD EPYC).", "Together these used 27 vCPU-hours."]}}